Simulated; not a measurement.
{"formula": "SrGe(BO3)2", "space_group": "R-3", "property": "infrared spectrum", "method": {"name": "r²SCAN, from the harmonic vibrations at Γ and the Born charges", "program": "dft", "known_error": "In our tests of r²SCAN on 200 measured infrared and Raman lines of 41 crystals, half of the frequencies were within 1.6% and nine in ten within 7%, soft ones worst, but no intensity was compared with a measurement."}, "notes": ["By symmetry, the optical modes are 4Ag + 4Eg, seen in Raman spectra alone; and 5Au + 5Eu, seen in infrared spectra alone.", "Only a few kinds of bond are examined in naming a mode's motion, so it may also stretch others.", "The lines are at their harmonic, transverse frequencies. Stability away from Γ wasn't calculated. Intensities are areas, averaged over directions and for a mole of the formula as it's written. A relative one has the largest as 100, and is null where symmetry forbids the line. Brackets give the direction of the field that is absorbed. Only the main shares of the kinetic energy are given.", "The remaining notes are on the crystal's structure and ground state.", "The gap in r²SCAN is typically 20 to 30% too narrow, by our tests."], "structure": {"cell": {"a": 4.78, "c": 16.407}, "sites": [["Sr", "3a", 0, 0, 0], ["Ge", "3b", 0, 0, 0.5], ["B", "6c", 0, 0, 0.2292], ["O", "18f", 0.02, 0.4158, 0.9008]], "relaxed_in": "r²SCAN", "starting_structure": "a calculated one, made by putting other elements into a structure from the Materials Project or the Crystallography Open Database and relaxing it with the learned potential PET-OMat"}, "values": {"infrared_active_lines": 10, "strongest_line_cm-1": 1245, "its_intensity_km_per_mol": 5304, "total_intensity_km_per_mol": 8282, "highest_polar_longitudinal_frequency_cm-1": 1405, "lines": [{"frequency_cm-1": 130, "symmetry": "Eu (⊥ c)", "relative_intensity": 3, "raman_active": false, "kinetic_energy": "Sr 65%, O 21%"}, {"frequency_cm-1": 161, "symmetry": "Au (∥ c)", "relative_intensity": 4, "raman_active": false, "kinetic_energy": "Sr 57%, O 37%"}, {"frequency_cm-1": 200, "symmetry": "Eg", "relative_intensity": null, "raman_active": true, "kinetic_energy": "O 90%", "motion": "shifts BO₃ groups"}, {"frequency_cm-1": 282, "symmetry": "Eu (⊥ c)", "relative_intensity": 8, "raman_active": false, "kinetic_energy": "O 70%, Ge 27%"}, {"frequency_cm-1": 283, "symmetry": "Ag", "relative_intensity": null, "raman_active": true, "kinetic_energy": "O 94%", "motion": "turns BO₃ groups"}, {"frequency_cm-1": 321, "symmetry": "Au (∥ c)", "relative_intensity": 0, "raman_active": false, "kinetic_energy": "O 62%, Ge 27%", "motion": "turns BO₃ groups"}, {"frequency_cm-1": 395, "symmetry": "Au (∥ c)", "relative_intensity": 5, "raman_active": false, "kinetic_energy": "Ge 41%, O 40%, B 18%", "motion": "stretches Ge–O"}, {"frequency_cm-1": 396, "symmetry": "Eu (⊥ c)", "relative_intensity": 23, "raman_active": false, "kinetic_energy": "O 61%, Ge 33%", "motion": "stretches Ge–O"}, {"frequency_cm-1": 404, "symmetry": "Eg", "relative_intensity": null, "raman_active": true, "kinetic_energy": "O 93%", "motion": "turns BO₃ groups"}, {"frequency_cm-1": 449, "symmetry": "Ag", "relative_intensity": null, "raman_active": true, "kinetic_energy": "O 70%, B 30%", "motion": "shifts BO₃ groups"}, {"frequency_cm-1": 654, "symmetry": "Eg", "relative_intensity": null, "raman_active": true, "kinetic_energy": "O 92%", "motion": "bends BO₃ groups"}, {"frequency_cm-1": 670, "symmetry": "Eu (⊥ c)", "relative_intensity": 2, "raman_active": false, "kinetic_energy": "O 88%", "motion": "bends BO₃ groups"}, {"frequency_cm-1": 742, "symmetry": "Au (∥ c)", "relative_intensity": 10, "raman_active": false, "kinetic_energy": "B 71%, O 27%", "motion": "bends BO₃ groups"}, {"frequency_cm-1": 758, "symmetry": "Ag", "relative_intensity": null, "raman_active": true, "kinetic_energy": "B 64%, O 36%", "motion": "bends BO₃ groups"}, {"frequency_cm-1": 988, "symmetry": "Au (∥ c)", "relative_intensity": 0, "raman_active": false, "kinetic_energy": "O 99%", "motion": "stretches B–O symmetrically"}, {"frequency_cm-1": 994, "symmetry": "Ag", "relative_intensity": null, "raman_active": true, "kinetic_energy": "O 100%", "motion": "stretches B–O symmetrically"}, {"frequency_cm-1": 1234, "symmetry": "Eg", "relative_intensity": null, "raman_active": true, "kinetic_energy": "B 76%, O 24%", "motion": "stretches B–O antisymmetrically"}, {"frequency_cm-1": 1245, "symmetry": "Eu (⊥ c)", "relative_intensity": 100, "raman_active": false, "kinetic_energy": "B 73%, O 26%", "motion": "stretches B–O antisymmetrically"}]}, "ground_state": {"method": "r²SCAN", "program": "dft", "energy_above_hull_meV_per_atom": 14, "magnetic_order": "none"}, "notes_on_the_results": {"notes": ["The Born charges, as means over directions and each element's atoms, are 2.59 for Sr, 4.11 for Ge, 2.18 for B and −1.84 for O. A line's dipole needn't follow from the mean Born charges, since their principal values run from 0.71 to 2.91 for B and from −2.71 to −1.14 for O."]}, "run_times": {"this_property": ["r²SCAN DFPT Γ-point phonons, permittivity and Born charges with their ground state (10 atoms, 98 k-points, further k-points of its own for the field's response): 29 s on 4 vCPUs (Intel Xeon 6975P-C)."]}}